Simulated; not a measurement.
{"property": "formation energy and charge levels of a defect in a 2D semiconductor or insulator", "host": "monolayer PtSe₂ (1T)", "formula": "PtSe2", "defect": "Zr on a site of Pt", "symbol": "Zr_Pt", "series": ["Atoms on a site of Pt, in monolayer PtSe₂, with what is put in changing", "Monolayers with Zr on the site of a cation, with the host changing"], "method": "Plane-wave PAW DFT in our DFT code, on a free-standing monolayer that repeats only in its plane, with no symmetry and no vibrations. r²SCAN+rVV10 made 61 rough relaxations in a cell of 36 sites at one k-point, from different sites, remade bonds, random moves and net spins, and from the lowest neutral shapes among 120 relaxations in the learned potential PET-MAD and in another. r²SCAN+rVV10 relaxed the lowest few at each charge in the main cell of 75 sites at Γ, and HSE06, which has no dispersion here, relaxed the lowest few of those, and each charge's shape at the next. r²SCAN+rVV10 also tried HSE06's lowest. rev-vdW-DF2 relaxed only r²SCAN+rVV10's lowest, or failing that HSE06's. Each of these three functionals has its own lattice, which is held. Forces were brought under 0.025 eV/Å. The charges from −2 to +2 were tried. The screened hybrid is a single point on HSE06's structure. It is r²SCAN with a share of exact exchange that follows the sheet's calculated screening, from 6% at short range to 100% at long range. Spin–orbit coupling is only in the values that name it, which are single points with any moment along the normal. Each listed charge's lowest state in the main cell was tested by our DFT code's search for lower electronic states. A charged cell is corrected to a lone defect by our own form of the dielectric-slab correction (after Komsa and others, Phys. Rev. X 4, 031044), with r²SCAN+rVV10's static polarisabilities and the far atoms' potentials.", "lab_check_and_known_error": "This kind missed its lab check for levels, sites and ionisation energies, and passed it for the type of doping. The levels were measured by tunnelling in Mo and W dichalcogenides on substrates, while these sheets are free, and are themselves uncertain by 0.1 to 0.35 eV. With spin–orbit shifts added, HSE06's one-electron levels missed 21 measured depths by 0.30 eV on average (14% of the gap, against a mark of 10%), mostly by being shallower, and ordered 87% of clearly different pairs rightly. Its charge transition levels missed 12 by 0.29 eV (15%), the screened hybrid's by 0.27 (14%), and both ordered only 55% rightly. HSE06 had the measured type of doping in 24 of 26 cases, and the site, shape or spin in 10 of 14, some of them measured on thicker crystals, and two hosts' ionisation energies missed by 3% on average. Before doubtful measurements were set aside those were 25 of 29, 10 of 15 and, for three hosts, 6%. No formation energy was checked against a measurement. In r²SCAN+rVV10, and mostly in Mo and W dichalcogenides, a cell about twice as large moved formation energies and levels by 0.02 eV on average (under 1% of the mean energy or gap), though a shallow carrier's can move by 0.2. In that functional VASP repeated 49 formation energies to 0.02 eV on average (0.7% of their mean size), and 99 levels to under 0.01 eV (0.3% of the gap). In 59 cases from across this kind, a search with three times the starts found an HSE06 state that was over 0.1 eV lower (4% of a typical gap) at 10 of 195 charges, by up to 0.85 eV, though at none in a Mo or W dichalcogenide.", "definitions": "A defect counts as named while its guests stay near their sites and no other atom leaves its own by most of a bond. Other defects of the same atoms, such as swaps, weren't searched in full. Charge transition levels are thermodynamic, between the lowest shapes and spins found at each charge, and include the weakly screened energy of charging a sheet in vacuum. Of the band gaps, only the screened hybrid's and G₀W₀'s have that energy too, so a level just beyond another method's edge (a negative depth) can be inside a free sheet's gap. The screened hybrid's depths can be a few tenths of an eV too large, as its gap is mostly wider than G₀W₀'s and lacks spin–orbit coupling. A substrate or a dielectric would narrow the gap, and make donors and acceptors shallower. A carrier spreads over the cell if its mean weight on the outer half of the atoms is over 60% of that on all. A charge that is only such a carrier isn't counted, and a method that doesn't hold a charge has no value for its levels. A defect that is positive at mid-gap acts as a donor, and one that is negative as an acceptor, while a neutral one may still be a deep trap. There two charges are given where a level lies within 0.1 eV, and a neutral defect's spread carrier counts as given up. The screening length is 2π times the in-plane polarisability. One-electron levels are Kohn–Sham eigenvalues above that method's valence band, aligned by the far atoms with no charge correction. They're among the ten bands on either side of the last filled one, less those that spread over the cell. Without spin or spin–orbit coupling each holds two electrons. HSE06's solid reservoirs have r²SCAN+rVV10's cells, which are scaled to its own minimum unless they hold layers, chains or molecules. In a limit that is rich in one of the host's elements, the monolayer sets the other's, and no further compound is considered. A method in which the monolayer is unstable against its elements has no such limits. Heights count from the bent sheet, and nearest atoms are in Å from the defect's middle, with z along the normal. Moments are Hirshfeld's. A small v is a vacancy.", "notes": ["HSE06 suits metals poorly, so its formation energies that rest on metallic Pt are less sure, though the levels don't rest on that. In HSE06, r²SCAN+rVV10 and rev-vdW-DF2 that metal has a cohesion of about 4.9, 6.1 and 5.9 eV an atom.", "In HSE06 the level to the charge +2 lies well inside the valence band, and isn't listed.", "In HSE06 the level to the charge -2 lies well inside the conduction band, and isn't listed.", "In the screened hybrid the charge -1 is stable over less than 0.15 eV, which is within the method's error."], "host_values": {"lattice_constants_Å": {"HSE06": [3.692], "r²SCAN+rVV10": [3.684], "rev-vdW-DF2": [3.719]}, "bonds_in_HSE06_Å": {"Pt–Se": [2.5]}, "band_gap_eV": {"HSE06": 1.98, "screened hybrid": 2.47, "r²SCAN+rVV10": 1.57, "rev-vdW-DF2": 1.3, "r²SCAN+rVV10 with spin–orbit coupling": 1.4, "G₀W₀ from r²SCAN, on HSE06's structure": 2.35}, "valence_band_from_the_vacuum_eV": {"HSE06": -6.13, "screened hybrid": -6.44, "r²SCAN+rVV10": -5.95, "rev-vdW-DF2": -5.86, "r²SCAN+rVV10 with spin–orbit coupling": -5.75}, "static_screening_length_in_r²SCAN+rVV10_Å": 45.9, "formation_energy_eV_per_formula_unit": {"HSE06": -1.55, "r²SCAN+rVV10": -1.06, "rev-vdW-DF2": -0.88}}, "formation_energy_when_neutral_eV": {"from hcp Zr and fcc Pt": {"HSE06": -2.56, "r²SCAN+rVV10": -2.85, "rev-vdW-DF2": -2.49}, "on the two limits": "They are lower bounds, since a guest's own compounds with the host's elements may form first, which can raise them by several eV.", "Pt-rich, with Zr from hcp Zr": {"HSE06": -2.56, "r²SCAN+rVV10": -2.85, "rev-vdW-DF2": -2.49}, "Se-rich, with Zr from hcp Zr": {"HSE06": -4.11, "r²SCAN+rVV10": -3.91, "rev-vdW-DF2": -3.37}}, "charge_with_the_Fermi_level_at_mid_gap": {"HSE06": "0", "screened hybrid": "0", "r²SCAN+rVV10": "0", "rev-vdW-DF2": "0"}, "charges_stable_within_the_gap": {"HSE06": [0], "screened hybrid": [1, 0, -1]}, "charge_transition_levels": [{"transition": "(+1/0)", "from_the_vacuum_eV": {"HSE06": -6.25, "screened hybrid": -6.24, "r²SCAN+rVV10": -6.1, "rev-vdW-DF2": -6.02, "r²SCAN+rVV10 with spin–orbit coupling": -6.0}, "above_the_valence_band_eV": {"HSE06": -0.12, "screened hybrid": 0.2, "r²SCAN+rVV10": -0.15, "rev-vdW-DF2": -0.16, "r²SCAN+rVV10 with spin–orbit coupling": -0.25}, "below_the_conduction_band_eV": {"HSE06": 2.1, "screened hybrid": 2.27, "r²SCAN+rVV10": 1.72, "rev-vdW-DF2": 1.46, "r²SCAN+rVV10 with spin–orbit coupling": 1.64}}, {"transition": "(0/-1)", "from_the_vacuum_eV": {"HSE06": -4.04, "screened hybrid": -4.1, "r²SCAN+rVV10": -4.11, "r²SCAN+rVV10 with spin–orbit coupling": -4.1}, "above_the_valence_band_eV": {"HSE06": 2.09, "screened hybrid": 2.34, "r²SCAN+rVV10": 1.84, "r²SCAN+rVV10 with spin–orbit coupling": 1.65}, "below_the_conduction_band_eV": {"HSE06": -0.11, "screened hybrid": 0.13, "r²SCAN+rVV10": -0.26, "r²SCAN+rVV10 with spin–orbit coupling": -0.26}}], "agreement_of_the_methods": "HSE06, r²SCAN+rVV10 and rev-vdW-DF2 agree on the sign of the formation energy from the elements, and span 0.36 eV, or 13% of the largest. HSE06, screened hybrid, r²SCAN+rVV10 and rev-vdW-DF2 agree on its charge at mid-gap. From the vacuum, the 4 functionals' (+1/0) levels span 0.23 eV, or 12% of HSE06's gap. From the vacuum, the 3 functionals' (0/-1) levels span 0.07 eV, or 4% of HSE06's gap.", "states": [{"charge": 1, "method": "HSE06", "net_spin_μB": 1, "structure": "One Zr lies 0.52 Å sideways from a site of Pt, with 6 Se at 2.56 (×2), 2.70 (×2) and 2.84 (×2) Å and 3 Pt at 3.19 and 3.44 (×2) Å.", "largest_moments_μB": ["Se 0.30", "Se 0.30", "Se 0.06", "Se 0.06"], "Bader_charges_e": ["Zr +2.00"], "one_electron_levels_in_the_gap_eV": {"HSE06": ["1.94: up, empty, 61% on Se, 37% on Pt", "0.53: down, empty, 86% on Se, 11% on Pt"], "r²SCAN+rVV10 with spin–orbit coupling": ["0.10: empty"]}, "charge_correction_eV": 0.73, "nearest_atoms": ["Zr 0.00 0.00 0.00", "Se 0.29 2.55 1.22", "Se 2.06 1.53 -1.23", "Se -1.82 -0.80 1.61", "Se 0.21 -1.98 -1.62", "Se 2.16 -0.69 1.45", "Se -1.68 1.53 -1.46", "Pt -1.60 -2.77 0.00", "Pt 2.07 -2.75 -0.02", "Pt -3.41 0.42 0.02", "Pt -1.55 3.62 -0.06", "Pt 3.91 0.47 0.06", "Pt 2.13 3.69 0.00"]}, {"charge": 0, "method": "HSE06", "net_spin_μB": 0, "structure": "One Zr lies 0.32 Å sideways from a site of Pt, with 6 Se at 2.61 (×2), 2.70 (×2) and 2.80 (×2) Å and 3 Pt at 3.36 and 3.52 (×2) Å.", "Bader_charges_e": ["Zr +2.07"], "one_electron_levels_in_the_gap_eV": {"HSE06": ["0.12: filled, 86% on Se, 12% on Pt"], "r²SCAN+rVV10 with spin–orbit coupling": ["0.12 (×2): filled"]}, "nearest_atoms": ["Zr 0.00 0.00 0.00", "Se 2.19 1.10 -1.35", "Se 2.19 -1.10 1.35", "Se -1.73 -1.16 1.58", "Se -1.73 1.17 -1.58", "Se 0.32 2.26 1.45", "Se 0.32 -2.25 -1.45", "Pt -3.36 0.00 0.00", "Pt -1.52 -3.18 0.02", "Pt -1.52 3.18 -0.02", "Pt 3.99 0.00 0.00", "Pt 2.16 3.20 0.02", "Pt 2.16 -3.20 -0.02"]}, {"charge": -1, "method": "HSE06", "net_spin_μB": 1, "structure": "One Zr lies 0.06 Å along the normal and 0.40 Å sideways from a site of Pt, with 6 Se at 2.55, 2.64, 2.66, 2.75, 2.79 and 2.87 Å and 3 Pt at 3.26, 3.37 and 3.66 Å.", "largest_moments_μB": ["Pt 0.34", "Se 0.26", "Se 0.16"], "Bader_charges_e": ["Zr +2.05"], "one_electron_levels_in_the_gap_eV": {"HSE06": ["0.11: up, filled, 86% on Se, 11% on Pt", "0.14: up, filled, 86% on Se, 11% on Pt", "1.18: up, filled, 66% on Se, 33% on Pt", "0.13: down, filled, 86% on Se, 11% on Pt", "0.17: down, filled, 85% on Se, 12% on Pt"], "r²SCAN+rVV10 with spin–orbit coupling": ["0.14 (×2): filled", "1.14: filled"]}, "charge_correction_eV": 0.77, "nearest_atoms": ["Zr 0.00 0.00 0.08", "Se -0.05 -2.52 -1.28", "Se -0.22 1.91 1.76", "Se -1.96 -1.48 1.39", "Se 1.94 0.75 -1.54", "Se 1.89 -1.48 1.42", "Se -2.04 0.76 -1.46", "Pt 1.76 2.75 -0.02", "Pt -1.90 2.78 0.05", "Pt 3.64 -0.39 -0.03", "Pt 1.79 -3.57 0.04", "Pt -1.89 -3.57 0.03", "Pt -3.75 -0.39 0.00"]}], "run_times": ["r²SCAN+rVV10 single point in our DFT code (36 atoms): 16 s on 4 vCPUs (AMD EPYC).", "r²SCAN+rVV10 rough relaxations of the search, up to eight in turn, in our DFT code, 15 runs (36 atoms): 43 to 985 s each on 4 vCPUs (AMD EPYC 9755).", "relaxations with a learned potential, and not DFT (36 atoms): 4 s on one shared H100.", "relaxations with the learned potential PET-MAD, and not DFT (36 atoms): 82 s on 16 vCPUs (AMD EPYC).", "r²SCAN+rVV10 single point in our DFT code, 7 runs (75 atoms): 33 to 148 s each on 16 vCPUs (AMD EPYC, AMD EPYC 9755, Intel Xeon 6975P-C, Intel Xeon Platinum 8175M).", "r²SCAN+rVV10 relaxation in our DFT code, 9 runs (75 atoms): 88 to 284 s each on 16 vCPUs (AMD EPYC 9755, Intel Xeon 6975P-C).", "HSE06 single point in our DFT code (75 atoms): 15 s on one H200.", "HSE06 relaxation in our DFT code, 13 runs (75 atoms): 11 to 34 s each on one H100.", "HSE06 search for a lower electronic state in our DFT code, 5 runs (75 atoms): 24 to 54 s each on one H100.", "r²SCAN+rVV10 search for a lower electronic state in our DFT code, 6 runs (75 atoms): 254 to 579 s each on 16 vCPUs (AMD EPYC 9755, Intel Xeon 6975P-C, Intel Xeon Platinum 8488C).", "screened hybrid single point in our DFT code (75 atoms): 23 s on one H200.", "screened hybrid single point with a search for a lower electronic state in our DFT code, 5 runs (75 atoms): 36 to 93 s each on one H100.", "rev-vdW-DF2 single point in our DFT code (75 atoms): 21 s on 16 vCPUs (AMD EPYC).", "rev-vdW-DF2 relaxation with a search for a lower electronic state in our DFT code, 5 runs (75 atoms): 85 to 253 s each on 16 vCPUs (AMD EPYC 9755, Intel Xeon 6975P-C, Intel Xeon Platinum 8488C).", "r²SCAN+rVV10 spin–orbit single point in our DFT code (75 atoms): 12 s on one H100.", "r²SCAN+rVV10 spin–orbit single point with a search for a lower electronic state in our DFT code, 5 runs (75 atoms): 23 to 34 s each on one H100."]}